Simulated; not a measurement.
{"material": "amorphous SiO₂/largely crystalline HfO₂ with an oxide layer of 75% Po and 25% Ga", "family": "dipole layers between amorphous silica and largely crystalline hafnia", "design": {"dopant": "Po", "codopant": "Ga", "share": 25}, "added_cations_1e14_per_cm2": {"Ga": 1.81, "Po": 5.44}, "method": "Learned potentials made this structure. NEP89 quenched the two films, and PET-MAD relaxed them, and then, with every mass set to 25 u, melted the middle of the stack at 5000 K, held it at 3200 K for 4.5 ps, cooled it to 1400 K in 9 ps and then to 100 K, and relaxed it. r²SCAN at 500 eV (PAW, Γ point, dipole correction) then relaxed it for up to 12 steps, towards 0.12 eV/Å. Atoms tagged 0 stayed where the potentials put them, and those tagged 2 moved as one body. The undoped stacks' and crystalline oxides' values were calculated beforehand in the DFT code, with the same PAW files. A threshold shift is the vacuum step of a blank, which is the same stack with a layer of HfO₂, less this stack's.", "check_against_measurements": "This method missed its check: for six elements, differences between mean shifts were 0.32 V off, where 0.25 was allowed and predicting no change gives 0.44. That supports a large change's direction, and not its size. The other quantities are unchecked. No measured shift was compared for Ga. No measured shift was compared for Po.", "limits": "There is no silicon channel, gate metal or fixed charge, and the layer was put at the interface by hand. The potentials have no explicit long-range electrostatics. PET-MAD's energies favour large dipoles more than r²SCAN's do, so it probably exaggerates differences between layers. The slab's free faces can set its gap. The melt's height is fixed by an assumed volume for each oxide, which the added thickness mostly repeats.", "note": "This is one small glass. Its step scatters from glass to glass by 0.6 to 1.2 V, depending on the layer, so only the mean of many is a prediction. A state's shares are as the DFT code divides it among the atoms, and another division would give other shares.", "zero_of_the_shifts": "The blank only adds HfO₂ to HfO₂, which should shift nothing, yet its vacuum step lies 0.26 ± 0.05 V from that of the stack with no layer, for an unknown cause. So the zero of these shifts is unsure by about that much, and those from the blank were mostly more negative than the measured ones.", "threshold_shift_of_all_cells_V": {"mean": -0.705, "standard_error": 0.066, "cells": 123, "mean_from_the_stack_with_no_layer": -0.446}, "r2SCAN": {"vacuum_step_hafnia_less_silica_eV": -1.57, "slab_gap_eV": 3.705, "highest_filled_state_shares": {"Si": 0.02, "O": 0.89, "Hf": 0.0, "Ga": 0.01, "Po": 0.08}, "lowest_empty_state_shares": {"Si": 0.01, "O": 0.49, "Hf": 0.05, "Ga": 0.01, "Po": 0.44}, "threshold_shift_V": 0.197, "largest_force_left_eV_per_angstrom": 0.125, "dopants": {"Ga": {"effective_coordination_number": 3.94, "oxygen_bond_angstrom": 1.856, "share_of_its_oxygens_on_Si": 0.25, "share_of_its_oxygens_on_Hf": 0.62}, "Po": {"effective_coordination_number": 3.91, "oxygen_bond_angstrom": 2.087, "share_of_its_oxygens_on_Si": 0.36, "share_of_its_oxygens_on_Hf": 0.55}}, "Si_O_Si_bridges": 43, "oxygens_on_one_Si": 10, "O_O_bonds": 0}, "structure_from_the_learned_potentials": {"cell_angstrom": [10.5, 10.5, 29.0], "elements": "Si Si Si O Si O Si O O O O Si Si Si Si O O Si O Si Si O O Si O Si O O Si O O Si O Si O Si Si O Si Si Si O O O O O O O O Si O O O O Si O O O O O O O O O O O O O O O O O O Hf Hf O O O O O O O O O Hf O O O O O O O O Hf O O O Hf O Hf O O Hf O Hf Hf Hf O O O Hf O O Hf Hf O O Hf O O Hf Hf O O O Hf Hf O O Hf Hf O Hf O O O O Hf Hf O O Hf O O O O O Ga Po O O Ga O O O O Po Po O Po O Po O O O Po O", "tags": "10111100011101110101110110100110100001000111000001010100100100000101011121111211211122212221211122121122112222222211222211212111121121211212122111111111111111111111111", "positions_angstrom": [[3.219, 7.007, 11.048], [4.583, 10.281, 5.995], [5.815, 5.802, 10.915], [7.74, 2.858, 12.105], [9.222, 8.382, 12.055], [8.354, 4.03, 9.92], [7.96, 3.932, 8.381], [3.571, 0.845, 5.237], [2.392, 4.998, 7.499], [4.736, 3.213, 13.778], [6.018, 6.755, 9.604], [6.502, 8.513, 13.844], [2.43, 1.911, 5.754], [2.086, 1.929, 11.565], [4.632, 2.909, 10.38], [3.172, 0.604, 9.745], [4.439, 0.126, 7.598], [0.252, 3.974, 13.202], [9.932, 1.533, 7.253], [8.25, 4.268, 11.497], [10.29, 0.099, 10.397], [4.627, 6.526, 11.743], [4.771, 2.489, 8.776], [1.17, 6.777, 13.23], [5.327, 4.339, 10.478], [3.667, 1.329, 8.4], [3.197, 6.379, 9.553], [2.744, 3.464, 5.326], [8.448, 7.494, 6.552], [1.438, 8.088, 16.89], [0.32, 9.357, 9.463], [3.612, 7.319, 6.282], [1.951, 0.022, 15.196], [7.721, 10.218, 5.814], [0.664, 5.128, 5.633], [2.115, 6.365, 8.331], [6.062, 6.389, 8.021], [6.794, 9.276, 15.242], [2.249, 4.91, 5.874], [8.604, 1.15, 8.107], [9.87, 1.815, 5.65], [3.046, 3.002, 10.787], [1.925, 6.472, 11.839], [7.786, 8.512, 12.783], [9.361, 3.34, 5.312], [0.924, 1.578, 5.185], [7.606, 2.42, 7.922], [9.434, 7.773, 7.83], [8.337, 8.736, 5.511], [10.168, 7.866, 9.251], [4.711, 6.505, 7.16], [2.952, 0.742, 12.345], [7.852, 10.403, 7.426], [0.826, 1.276, 10.753], [9.651, 4.77, 6.056], [9.295, 4.494, 7.628], [0.725, 6.643, 9.113], [6.132, 10.405, 5.468], [3.072, 6.178, 5.226], [5.247, 9.345, 13.184], [4.128, 8.732, 5.696], [7.008, 7.414, 7.246], [8.808, 6.131, 5.721], [6.715, 4.896, 8.01], [2.352, 7.602, 7.292], [9.767, 9.917, 11.799], [8.712, 0.802, 5.07], [3.077, 8.613, 11.062], [2.51, 1.845, 7.381], [9.033, 0.796, 9.619], [7.203, 5.521, 11.744], [9.738, 4.554, 12.061], [8.56, 1.749, 23.856], [8.926, 3.597, 16.073], [5.684, 8.837, 18.631], [4.793, 4.938, 15.898], [0.951, 5.295, 13.846], [8.53, 3.5, 21.902], [10.278, 7.584, 13.001], [9.638, 9.696, 15.915], [0.876, 8.735, 23.93], [4.398, 10.443, 18.253], [1.8, 6.067, 18.936], [9.634, 1.79, 20.272], [4.684, 5.237, 22.386], [8.564, 8.742, 23.866], [8.527, 10.489, 21.91], [9.323, 3.354, 18.193], [5.804, 3.491, 22.09], [3.314, 1.742, 23.868], [8.533, 7.0, 21.901], [4.435, 1.775, 20.161], [0.56, 6.994, 22.101], [0.424, 1.743, 18.607], [1.406, 3.573, 18.606], [7.192, 5.317, 19.8], [3.316, 8.733, 23.856], [7.274, 6.991, 23.483], [6.982, 10.439, 17.894], [9.94, 5.246, 22.388], [1.349, 2.877, 12.697], [5.379, 1.849, 11.391], [7.269, 3.495, 23.482], [3.281, 6.971, 21.908], [8.368, 7.105, 19.772], [2.994, 10.492, 19.755], [9.94, 8.74, 22.399], [3.275, 10.494, 21.912], [3.276, 3.482, 21.903], [3.314, 5.228, 23.862], [9.941, 1.743, 22.395], [0.873, 1.744, 23.925], [0.871, 5.243, 23.92], [7.272, 10.493, 23.49], [3.22, 7.038, 19.752], [5.391, 1.862, 16.165], [0.552, 3.493, 22.104], [2.025, 10.489, 23.5], [6.125, 8.738, 23.914], [0.554, 10.49, 22.116], [8.289, 0.014, 19.837], [3.072, 3.391, 19.754], [6.119, 5.242, 23.912], [9.635, 0.023, 18.385], [8.561, 5.25, 23.853], [5.597, 1.672, 18.352], [8.148, 3.434, 19.816], [4.47, 8.812, 20.294], [10.256, 4.969, 16.406], [2.024, 6.985, 23.493], [0.148, 5.208, 18.313], [6.727, 3.376, 18.232], [4.684, 1.742, 22.392], [9.692, 8.775, 20.277], [6.122, 1.748, 23.915], [7.071, 1.635, 19.902], [9.647, 5.195, 20.19], [4.692, 8.737, 22.39], [0.409, 8.889, 18.441], [5.799, 10.492, 22.106], [1.629, 0.116, 18.2], [2.024, 3.489, 23.491], [5.806, 6.987, 22.092], [4.157, 5.182, 20.197], [4.321, 7.431, 18.107], [8.273, 1.484, 15.485], [7.144, 8.845, 20.072], [6.372, 5.396, 14.949], [6.0, 5.387, 18.022], [4.047, 3.086, 18.002], [9.758, 7.132, 18.318], [7.891, 10.296, 16.229], [7.294, 3.847, 14.534], [6.978, 7.296, 18.177], [9.913, 3.198, 14.327], [7.462, 5.266, 16.527], [10.444, 0.789, 14.921], [4.387, 10.176, 11.304], [6.139, 6.97, 14.186], [3.886, 3.124, 15.72], [0.198, 2.005, 16.522], [2.822, 8.796, 15.688], [1.9, 1.686, 20.121], [1.923, 8.7, 19.817], [2.173, 7.664, 14.147], [6.499, 2.169, 13.563], [9.208, 7.664, 10.571]]}, "structure_after_r2SCAN": {"cell_angstrom": [10.5, 10.5, 29.0], "elements": "Si Si Si O Si O Si O O O O Si Si Si Si O O Si O Si Si O O Si O Si O O Si O O Si O Si O Si Si O Si Si Si O O O O O O O O Si O O O O Si O O O O O O O O O O O O O O O O O O Hf Hf O O O O O O O O O Hf O O O O O O O O Hf O O O Hf O Hf O O Hf O Hf Hf Hf O O O Hf O O Hf Hf O O Hf O O Hf Hf O O O Hf Hf O O Hf Hf O Hf O O O O Hf Hf O O Hf O O O O O Ga Po O O Ga O O O O Po Po O Po O Po O O O Po O", "tags": "10111100011101110101110110100110100001000111000001010100100100000101011121111211211122212221211122121122112222222211222211212111121121211212122111111111111111111111111", "positions_angstrom": [[3.172, 7.026, 11.062], [4.583, 10.281, 5.995], [5.77, 5.825, 10.906], [7.666, 2.888, 12.122], [9.174, 8.365, 12.037], [8.317, 4.021, 9.921], [7.96, 3.932, 8.381], [3.571, 0.845, 5.237], [2.392, 4.998, 7.499], [4.53, 3.33, 13.595], [6.0, 6.771, 9.599], [6.447, 8.634, 13.796], [2.43, 1.911, 5.754], [2.046, 1.93, 11.576], [4.586, 2.93, 10.367], [3.131, 0.619, 9.723], [4.439, 0.126, 7.598], [0.179, 3.99, 13.155], [9.932, 1.533, 7.253], [8.196, 4.276, 11.49], [10.264, 0.082, 10.403], [4.59, 6.556, 11.738], [4.771, 2.489, 8.776], [1.108, 6.774, 13.235], [5.26, 4.365, 10.481], [3.667, 1.329, 8.4], [3.181, 6.408, 9.563], [2.744, 3.464, 5.326], [8.448, 7.494, 6.552], [1.17, 8.301, 16.821], [0.308, 9.345, 9.477], [3.612, 7.319, 6.282], [1.706, 0.175, 15.114], [7.721, 10.218, 5.814], [0.664, 5.128, 5.633], [2.115, 6.365, 8.331], [6.062, 6.389, 8.021], [6.77, 9.38, 15.186], [2.249, 4.91, 5.874], [8.604, 1.15, 8.107], [9.87, 1.815, 5.65], [2.996, 3.0, 10.784], [1.886, 6.476, 11.852], [7.736, 8.516, 12.751], [9.361, 3.34, 5.312], [0.924, 1.578, 5.185], [7.606, 2.42, 7.922], [9.434, 7.773, 7.83], [8.337, 8.736, 5.511], [10.16, 7.854, 9.25], [4.711, 6.505, 7.16], [2.934, 0.756, 12.346], [7.852, 10.403, 7.426], [0.797, 1.255, 10.775], [9.651, 4.77, 6.056], [9.295, 4.494, 7.628], [0.72, 6.635, 9.112], [6.132, 10.405, 5.468], [3.072, 6.178, 5.226], [5.277, 9.556, 13.111], [4.128, 8.732, 5.696], [7.008, 7.414, 7.246], [8.808, 6.131, 5.721], [6.715, 4.896, 8.01], [2.352, 7.602, 7.292], [9.73, 9.9, 11.799], [8.712, 0.802, 5.07], [3.026, 8.631, 11.106], [2.51, 1.845, 7.381], [9.015, 0.787, 9.624], [7.152, 5.532, 11.739], [9.706, 4.585, 11.994], [8.063, 2.048, 23.682], [8.642, 3.756, 15.904], [5.245, 9.101, 18.497], [4.486, 5.114, 15.686], [0.919, 5.271, 13.831], [8.032, 3.799, 21.728], [10.202, 7.55, 12.995], [9.485, 9.841, 16.013], [0.378, 9.034, 23.756], [3.92, 10.684, 18.075], [1.359, 6.287, 18.795], [9.142, 2.085, 20.12], [4.187, 5.536, 22.212], [8.066, 9.041, 23.692], [8.03, 10.788, 21.736], [8.859, 3.596, 18.016], [5.307, 3.79, 21.916], [2.817, 2.041, 23.694], [8.035, 7.298, 21.726], [3.962, 2.062, 19.979], [0.062, 7.293, 21.926], [-0.023, 2.036, 18.5], [0.928, 3.854, 18.476], [6.727, 5.61, 19.627], [2.818, 9.032, 23.682], [6.776, 7.29, 23.308], [6.523, 10.675, 17.764], [9.442, 5.545, 22.213], [1.287, 2.86, 12.719], [5.328, 1.862, 11.374], [6.771, 3.794, 23.308], [2.783, 7.27, 21.734], [7.92, 7.384, 19.591], [2.512, 10.751, 19.586], [9.443, 9.04, 22.225], [2.777, 10.793, 21.737], [2.778, 3.781, 21.728], [2.816, 5.528, 23.688], [9.443, 2.042, 22.22], [0.376, 2.042, 23.75], [0.373, 5.542, 23.746], [6.774, 10.792, 23.316], [2.74, 7.326, 19.573], [5.043, 2.072, 16.02], [0.055, 3.792, 21.93], [1.527, 10.788, 23.325], [5.627, 9.038, 23.74], [0.056, 10.789, 21.942], [7.806, 0.29, 19.692], [2.628, 3.685, 19.556], [5.622, 5.541, 23.737], [9.102, 0.371, 18.194], [8.063, 5.549, 23.679], [5.128, 1.926, 18.19], [7.661, 3.708, 19.648], [3.985, 9.092, 20.124], [9.879, 5.199, 16.218], [1.526, 7.284, 23.319], [-0.304, 5.488, 18.14], [6.191, 3.659, 18.151], [4.186, 2.042, 22.218], [9.225, 9.088, 20.061], [5.624, 2.047, 23.741], [6.592, 1.896, 19.75], [9.174, 5.487, 20.0], [4.194, 9.036, 22.215], [-0.084, 9.2, 18.171], [5.302, 10.791, 21.931], [1.138, 0.401, 18.055], [1.527, 3.788, 23.317], [5.308, 7.286, 21.917], [3.726, 5.47, 20.005], [3.88, 7.699, 17.925], [8.035, 1.603, 15.428], [6.664, 9.11, 19.954], [6.133, 5.54, 14.839], [5.568, 5.661, 17.857], [3.562, 3.321, 17.776], [9.318, 7.407, 18.129], [7.691, 10.475, 16.278], [7.048, 3.982, 14.431], [6.538, 7.58, 18.011], [9.732, 3.252, 14.215], [7.104, 5.442, 16.463], [10.207, 0.924, 14.912], [4.322, 10.196, 11.266], [5.94, 7.135, 14.116], [3.585, 3.321, 15.47], [-0.065, 2.242, 16.407], [2.576, 8.952, 15.657], [1.449, 1.973, 19.964], [1.444, 8.963, 19.59], [2.066, 7.679, 14.179], [6.28, 2.26, 13.473], [9.176, 7.652, 10.554]]}, "run_times": ["melt and quench of 2 cells with the learned potential PET-MAD, 64 runs (167 atoms): 2,151 to 11,276 s each on 4 vCPUs (AMD EPYC, Intel Xeon).", "r²SCAN relaxation, 127 runs (167 atoms): 520 to 3,984 s each on 16 vCPUs (AMD EPYC, Intel Xeon).", "HSE06 single point, 4 runs (167 atoms): 663 to 1,108 s each on 16 vCPUs (AMD EPYC, Intel Xeon)."]}